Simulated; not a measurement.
{"formula": "Bi3In5S12", "space_group": "C2/m", "property": "point defect", "of": {"defect": "In vacancy", "site": ["In", "2c", 0, 0, 0.5]}, "method": {"name": "r²SCAN supercell at one k-point, searched from several starting structures in PBEsol, corrected for its size, and set against HSE06's band edges", "program": "VASP 6.6.1, with our DFT code for the band edges and the permittivity, and pydefect 0.10.1 for the correction"}, "notes": ["At a charge of −1 or above, the vacancy's holes can bond the anions around it in many ways. So further starting structures brought those anions together, or moved one towards the empty site. The most promising new structures, if any, were also relaxed in r²SCAN, and count where it finds them clearly lower. A still lower one isn't ruled out.", "Only the nearest neighbours are listed, so longer bonds may be left out.", "The remaining notes are on the crystal's structure and ground state.", "With spin–orbit coupling a gap in r²SCAN is usually too narrow, so it needn't be nearer the real one than the gap without."], "caution": "Some of these results are doubtful; see the notes after them.", "values": {"host_band_gap_eV": 2.09, "stable_charges": [1, -3], "further_charges_may_be_stable": true, "transition_levels": [{"charges": "+1/-3", "above_valence_band_eV": 0.68, "below_conduction_band_eV": 1.4}], "formation_energy_with_fermi_level_at_valence_band_top_eV": {"+1": 1.3, "0": 2.61, "-1": 3.01, "-3": 4.04}, "formation_energy_with_fermi_level_in_mid_gap_eV": 0.91, "growth_for_these_energies": {"favours_the_defect": "most", "chemical_potentials_from_elements_at_0_K_eV": {"In": -1.92}, "in_equilibrium_with": ["the phases into which the crystal would decompose, in its place", "elemental S", "solid In₂S₃ from the Materials Project"]}, "opposite_growth": {"chemical_potentials_from_elements_at_0_K_eV": {"In": -0.82}, "in_equilibrium_with": ["the phases into which the crystal would decompose, in its place", "elemental Bi", "solid In₂S₃ from the Materials Project", "solid BiInS₃ (structure by analogy)"], "adds_to_formation_energy_eV": 1.1}}, "structure": {"cell": {"a": 33.423, "b": 3.892, "c": 14.464, "beta": 90.36}, "sites": [["Bi", "4i", 0.1344, 0, 0.4855], ["Bi", "4i", 0.3228, 0, 0.7699], ["Bi", "4i", 0.447, 0, 0.2902], ["In", "2a", 0, 0, 0], ["In", "2c", 0, 0, 0.5], ["In", "4i", 0.0698, 0, 0.22], ["In", "4i", 0.2179, 0, 0.9161], ["In", "4i", 0.3264, 0, 0.2799], ["In", "4i", 0.4022, 0, 0.0059], ["S", "4i", 0.0057, 0, 0.3187], ["S", "4i", 0.0621, 0, 0.9013], ["S", "4i", 0.1144, 0, 0.6816], ["S", "4i", 0.1251, 0, 0.1028], ["S", "4i", 0.193, 0, 0.3482], ["S", "4i", 0.2217, 0, 0.7372], ["S", "4i", 0.2277, 0, 0.0902], ["S", "4i", 0.3185, 0, 0.4591], ["S", "4i", 0.3376, 0, 0.1016], ["S", "4i", 0.397, 0, 0.6897], ["S", "4i", 0.4472, 0, 0.4729], ["S", "4i", 0.4661, 0, 0.8947]], "relaxed_in": "r²SCAN", "starting_structure": "a calculated one from the Materials Project"}, "ground_state": {"method": "r²SCAN", "program": "our DFT code", "energy_above_hull_meV_per_atom": 10, "magnetic_order": "none"}, "notes_on_the_results": {"notes": ["Charges from +1 to −3 were calculated, in a supercell of 120 atoms whose images lie 11.7 Å apart. There, at one mean-value k-point, away from Γ, VASP relaxed 27 defect structures with PBEsol, and then, with r²SCAN, the best at each charge that the defect held. A relaxation stops, often at its first step in the second functional, once it is predicted to gain under 4 meV more in the first or 8 meV in the second, and that gain is counted. One that runs out of steps may have up to 50 meV left. The size correction (after Kumagai and Oba) uses a static permittivity of 28 to 62 by axis. Of three sites it is on the one that is lowest at a charge of −3, by 0.01 and 0.48 eV in PBEsol. Its other charges were started only there, and on another site its levels may differ. Of the six sites that In has, only three were calculated.", "Aligned by the mean electrostatic potential, HSE06's valence-band top lies 0.33 eV below r²SCAN's, and its conduction-band bottom 0.12 eV above r²SCAN's, whose gap is 1.64 eV with the supercell's settings. These values leave out spin–orbit coupling, which narrows the ground state's gap by 0.12 eV. Unless it is said below, a deep level stays put while those edges move, so its depth changes by that edge's shift.", "The level (+1/−3) takes more than one electron at once (negative U), and there the charge 0 lies 0.62 eV higher, −1 lies 0.33 eV higher and −2 lies 0.46 eV higher with its hole self-trapped (and its self-interaction taken out).", "At a charge of −3, its 6 nearest S (at first 2.65 Å away) move by up to 0.2 Å outwards and 0.1 Å inwards. At a charge of +1, one S atom nearby moves 2.4 Å, into the empty site, and then has 2 S at 2.05 to 2.46 Å.", "At a charge of −1 it or the atoms near it can rearrange, but the best such structure that was found misses being stable by 0.33 eV where it comes nearest: its 6 nearest S (at first 2.65 Å away) move by up to 0.3 Å outwards and 0.7 Å inwards, and two S have formed a bond of 2.09 Å.", "These energies put the crystal 10 meV per atom above its competing phases of other formulas, which is within the functional's error, so it is taken as level with them, which narrows the chemical potentials' range or fixes them.", "The following capture's numbers are only for information, and aren't settled, since one of its two states is never stable. At a charge of −2 the defect can capture an electron from the conduction-band bottom, which frees 1.86 eV. The atoms then move, by 8.2 amu^½ Å in mass-weighted distance, and give 0.83 eV to phonons, so the emission peaks at 1.03 eV. Of that relaxation, 0.15 eV is the correction for the cell's size, mostly for the ions' polarisation beyond it. The motion and its forces are only those within the cell. By the forces that set off that motion, the phonons' mean energy is 21 meV, and so the Huang–Rhys factor is 40. That makes the band 0.31 eV wide at half its height in the cold, and 0.50 eV at 300 K. The two states' parabolas cross 0.32 eV up, which is the classical barrier to capture without light. Any error in HSE06's gap passes into these energies. This capture is at the level (−2/−3), 0.23 eV above the valence-band top and 1.86 eV below the conduction-band bottom. That isn't among the levels above, since the state at a charge of −2 misses being stable by 0.46 eV where it comes nearest. In that state the hole traps itself. It is shared by two S, which close from 3.57 to 3.06 Å and hold 51% and 27% of its orbital.", "With the Fermi level at the valence-band top, Bi on In's site and a distant vacancy of Bi together cost 0.5 eV less, so there this vacancy may turn into such a pair. With the Fermi level at the valence-band top, S on In's site and a distant vacancy of S together cost 2.1 eV less, so there this vacancy may turn into such a pair.", "With the Fermi level at the valence-band top, the formation energy is 3.81 eV at a charge of −2. By these runs that charge is never stable.", "With the Fermi level less than 0.74 eV below the conduction-band bottom its energy is below zero, so it would form until it had pushed the Fermi level back.", "The remaining notes are on the crystal's structure and ground state.", "The ground state's band edges weren't searched for again with spin–orbit coupling, so its gap with that may be too wide.", "Spin–orbit coupling narrows the gap in r²SCAN little, if at all. In our tests on such compounds of Pb, Bi or Po, that gap was typically 20 to 30% narrower than HSE06's, which may itself be too wide."], "on_the_method": {"known_error": "This sort of defect wasn't checked systematically, but donors' levels deeper than 0.1 eV were 0.4 eV from measured ones on average, and anion vacancies' 0.6 eV; formation energies were 0.5 eV off for Schottky and Frenkel pairs, nearly all in halides, and a like calculation of neutral oxygen vacancies was 0.8 eV off."}}, "run_times": {"this_property": ["Our DFT code, r²SCAN single point (40 atoms, 20 k-points): 7 s on 16 vCPUs (AMD EPYC).", "Our DFT code, HSE06 single point with band energies (40 atoms, 10 k-points, bands at 4 k-points): 4.7 min on 32 vCPUs (AMD EPYC).", "Our DFT code, r²SCAN single point with band energies (40 atoms, 40 k-points, bands at 4 k-points): 12 s on 16 vCPUs (AMD EPYC).", "Our DFT code, r²SCAN DFPT Γ-point phonons, permittivity and Born charges with their ground state (40 atoms, 40 k-points, further k-points of its own for the field's response): 10 min on 16 vCPUs (AMD EPYC).", "Our DFT code, r²SCAN DFPT Γ-point phonons with their ground state (40 atoms, 96 k-points): 39 min on 16 vCPUs (AMD EPYC).", "pydefect, finite-size charge corrections, 33 runs: 2 to 7 s each on 4 vCPUs, summing to 2.0 min.", "Its runs, timed or not, include those on the perfect crystal, and any on an element, but not those behind its hull of competing phases."]}}